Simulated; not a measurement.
{"material": "amorphous In₅₃Ga₁₈Zn₁₅Sn₁₄ oxide", "nominal_atomic_percent": {"Ga": 7.21, "In": 21.24, "O": 59.92, "Sn": 5.61, "Zn": 6.01}, "how_its_cells_were_made": "The learned potential PET-MAD-S 1.6 cooled 6 melts of about 100 atoms (starting temperature 3100 to 3500 K) at 69 to 76 K/ps, with its pressure corrected to DFT's, to 45% of their starting temperature, and then to 300 K in a few ps. VASP, in r²SCAN+rVV10 without spin, then relaxed each glass's atoms and volume at 0 K. Springs kept the hot anions from pairing. So fast a quench leaves more disorder than a real glass has, and the composition may really crystallise or unmix.", "cell": "Number 1 of 6. One cell's values scatter about the glass's.", "atoms_in_the_cell": {"Ga": 7, "In": 21, "O": 60, "Sn": 6, "Zn": 6}, "structure": {"method": "A learned potential's quench, last relaxed in r²SCAN+rVV10 by our DFT code.", "cubic_cell_side_angstrom": 10.845, "positions_angstrom": {"Ga": [[10.46, 1.0, 8.55], [0.21, 7.75, 0.54], [1.51, 10.62, 6.08], [1.29, 7.58, 5.5], [0.83, 4.73, 9.41], [10.16, 2.77, 5.65], [6.85, 4.04, 10.8]], "In": [[8.4, 7.21, 8.53], [8.71, 10.03, 0.14], [0.35, 8.9, 8.56], [3.37, 8.68, 0.38], [4.1, 3.54, 8.97], [3.28, 0.65, 8.88], [8.09, 5.17, 3.72], [3.61, 5.77, 0.44], [0.94, 10.75, 0.84], [1.67, 3.02, 1.0], [6.93, 7.09, 0.86], [9.35, 1.91, 2.44], [5.79, 9.45, 8.6], [3.39, 9.36, 3.96], [9.39, 8.35, 3.16], [6.65, 10.36, 2.93], [8.3, 3.99, 7.76], [5.0, 3.34, 2.96], [6.68, 1.42, 8.31], [4.48, 1.43, 5.79], [2.39, 4.01, 6.2]], "O": [[1.96, 7.13, 1.27], [1.07, 2.7, 5.21], [9.28, 4.43, 5.69], [5.69, 1.29, 4.03], [4.99, 1.82, 9.67], [0.8, 4.65, 2.12], [3.18, 2.32, 2.42], [1.34, 9.01, 10.36], [9.09, 1.84, 4.48], [1.1, 4.61, 7.67], [10.39, 9.36, 1.51], [6.55, 5.72, 2.36], [9.87, 2.37, 7.48], [7.69, 8.82, 1.67], [5.34, 4.95, 10.02], [5.5, 9.11, 4.27], [5.31, 10.64, 1.38], [9.71, 10.27, 7.92], [4.83, 7.42, 1.2], [8.07, 5.43, 10.81], [10.77, 3.52, 10.57], [0.22, 6.15, 10.37], [7.11, 10.7, 9.7], [1.38, 0.14, 7.94], [3.22, 7.34, 3.79], [2.55, 4.21, 10.25], [3.54, 6.99, 9.57], [7.59, 0.73, 6.53], [4.16, 5.02, 7.4], [6.1, 2.96, 1.21], [5.25, 8.01, 7.16], [0.15, 7.59, 6.97], [7.62, 2.96, 9.46], [0.52, 1.55, 2.19], [9.49, 5.53, 8.3], [6.8, 5.69, 7.43], [0.45, 7.64, 3.85], [7.89, 8.61, 6.89], [2.8, 0.48, 4.87], [8.96, 3.93, 2.26], [2.39, 8.98, 5.88], [3.21, 2.34, 7.45], [9.76, 6.81, 1.72], [3.63, 5.02, 2.42], [2.66, 9.97, 2.03], [2.37, 1.21, 10.79], [9.54, 8.34, 9.89], [8.2, 7.09, 4.49], [6.66, 3.82, 4.38], [6.59, 7.62, 9.57], [4.07, 9.79, 9.67], [10.26, 0.58, 10.31], [6.39, 3.02, 6.92], [1.54, 5.7, 5.16], [4.99, 0.23, 7.42], [7.99, 0.69, 1.56], [8.24, 9.77, 4.26], [10.76, 10.51, 5.28], [4.12, 3.5, 5.06], [5.51, 6.3, 4.97]], "Sn": [[1.76, 6.15, 3.07], [8.95, 10.25, 6.07], [5.62, 4.62, 5.98], [5.14, 6.49, 8.51], [6.57, 7.9, 5.5], [9.92, 5.02, 0.86]], "Zn": [[4.89, 6.55, 3.08], [10.58, 5.64, 6.66], [7.25, 2.0, 5.05], [3.72, 0.75, 1.44], [6.25, 1.15, 0.38], [1.79, 1.77, 3.71]]}}, "density": {"method": "The volume that VASP's r²SCAN+rVV10 gave after the learned potential's quench.", "known_error": "It was 4% from the measured density (root mean square) in 45 oxide glasses and dense films.", "g_per_cm3": 6.46}, "thermal_conductivity": {"method": "Calculated by the harmonic theory of Allen and Feldman, in r²SCAN+rVV10 without spin, by our plane-wave PAW DFT code. That relaxed the cell's atoms again at its volume, to 0.003 eV/Å, and found its force constants by perturbation theory, at 500 eV and Γ. They were interpolated to 4×4×4 wavevectors, with the long-ranged forces of the Born charges. A mode's diffusivity sums its couplings to the others by the heat flux, and we gave that sum's delta function a Gaussian's standard deviation of 1 meV, which is four spacings of the lower half of the modes. The modes have Bose–Einstein statistics, and the structure is frozen at every temperature. Anharmonicity, the long free paths of sound waves, any electrons' heat and a film's interfaces are left out.", "known_error": "It usually reads low, and it failed its check on films. For about 55 bulk oxide glasses at room temperature, it gave a median 0.8 of the measured value, and 0.65 to 1.1 for eight in ten. About a quarter of those were measured as diffusivities, which we multiplied by our own heat capacities. For 19 oxide and nitride films the median was 0.8 too, but that range was 0.5 to 1.6, and it predicted the changes between one laboratory's films no better than assuming none. In–Zn and In–Ga–Zn oxides read 0.45 to 0.75, and no oxide of Hf or Zr could be checked. Other temperatures are nearly unchecked, and the cold values can be much lower still, as Si₃N₄'s was at 100 K.", "at_300_k_w_per_m_k": 0.775, "along_x_y_and_z_at_300_k_w_per_m_k": [0.757, 0.809, 0.76], "by_temperature_w_per_m_k": {"100 K": 0.445, "150 K": 0.58, "200 K": 0.671, "250 K": 0.733, "300 K": 0.775, "400 K": 0.826, "500 K": 0.854, "600 K": 0.87}}, "dielectric_response": {"method": "Perturbation theory in r²SCAN+rVV10 by our DFT code, on a shifted 2×2×2 mesh, with the ions' part from the harmonic modes at Γ. One soft mode can dominate that part in a cell.", "known_error": "These weren't themselves checked against measurements. In 356 oxide cells both constants were a median 2% above those of a method in VASP, whose static constant erred by about 25% against measured oxides. That one was 1.6 to 1.8 times too high for five of nine films with much La or Zr, and only 0.4 to 0.6 of the four highest measured constants, those of Nb₂O₅, SrTa₂O₆, LaLuO₃ and a bismuth borate.", "electronic_dielectric_constant": 4.29, "static_dielectric_constant": 14.8, "mean_born_charges_e": {"Ga": 2.91, "In": 3.3, "O": -2.1, "Sn": 3.94, "Zn": 2.14}}, "run_times": ["r²SCAN+rVV10 relaxation, perturbation theory with a field and Allen–Feldman sums in our DFT code (100 atoms): 632 s on 16 vCPUs (AMD EPYC)."]}